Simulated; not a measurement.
{"material": "amorphous Hf₈₉Al₁₁ oxide", "family": "amorphous high-κ oxides", "design": {"base": "Hf", "second": "Al", "second_percent": 11, "third": null, "third_percent": 0, "fourth": null, "fourth_percent": 0, "nitrogen": 0}, "nominal_atomic_percent": {"Al": 3.74, "Hf": 30.22, "O": 66.04}, "method": "The learned potential PET-MAD-S 1.6 cooled 6 melts of about 101 atoms (starting temperature 4000 to 4500 K) at 91 to 260 K/ps, with its pressure corrected to DFT's, to 45% of their starting temperature, and then to 300 K in a few ps. r²SCAN+rVV10 then relaxed each glass's atoms and volume at 0 K. Springs kept the hot anions from pairing. So fast a quench leaves more disorder than a real glass has, and the composition may really crystallise or unmix. VASP then calculated the cells in r²SCAN+rVV10 at one k-point, without spin. A cell counts as relaxed if no force is over 0.15 eV/Å. A learned potential proposes how the ions follow a strain or a field, and directions in which it slides are pinned. That can leave one cell's modulus a fifth too high. The moduli are Voigt's averages, an upper bound. Neighbours are counted within 1.32 times the cation's usual distance to its three nearest anions, and their means are over the cations. The mean bond length averages each kind of bond's median. The formation energy is from the elements' crystals and molecules, whose runs had their own cutoff and k-meshes, with no correction. The electrons' responses are plain r²SCAN's. The spectrum is of independent electrons on a finer mesh, with the empty bands raised by HSE06's shift. Tauc's line is fitted where α is 30,000 to 200,000 per cm, and no gap is given where it ends well below the cells' lowest transitions. The index is at 633 nm, from ε∞ in a finite field, with that spectrum's dispersion.", "check_against_measurements": {"summary": "Against measurements on dense films and bulk glasses of oxides and oxynitrides, this method's mean error, and its root-mean-square error in a change, were: density 1% low and 5% (45 cases); Young's modulus 18% low and 21% (29 cases); index 1% high and 3% (34 cases); dielectric constant κ 3% low and 37% (76 cases); Tauc gap 13% low and 23% (31 cases, and 1 with no value). Over amorphous materials of all sorts, they were 1% high and 2% for 50 bond lengths, and 1% high and 13% for 53 coordination numbers. No formation energy or thermal conductivity was compared.", "properties": {"density": {"bar": "met", "least_change_taken_as_resolved": "12%"}, "Young's modulus": {"bar": "missed, with an error in a change of 21% (23% among films), against a bar of 11% and 64% for predicting no change", "least_change_taken_as_resolved": "26%"}, "refractive index": {"bar": "missed, with an error in a change of 4.1% among films, against a bar of 3.5% and 19% for predicting no change", "least_change_taken_as_resolved": "7%"}, "dielectric constant κ": {"bar": "missed, with an error in a change of 37% (45% among films), against a bar of 15% and 90% for predicting no change", "least_change_taken_as_resolved": "57%"}, "Tauc gap": {"bar": "missed, with an error in a change of 23%, against a bar of 9% and 39% for predicting no change", "least_change_taken_as_resolved": "26%"}, "mean bond length": {"bar": "missed, with an error in a change of 2.7% among films, against a bar of 2% and 22% for predicting no change", "least_change_taken_as_resolved": "4%"}, "mean coordination number": {"bar": "missed, with an error in a change of 13% (15% among films), against a bar of 10% and 69% for predicting no change", "least_change_taken_as_resolved": "17%"}}}, "density_g_per_cm3": {"mean": 8.894, "standard_error": 0.122, "cells": 6}, "youngs_modulus_gpa": {"mean": 141.415, "standard_error": 5.871, "cells": 6}, "refractive_index": {"mean": 2.049, "standard_error": 0.017, "cells": 4}, "static_dielectric_constant": {"mean": 17.119, "standard_error": 0.851, "cells": 4}, "tauc_gap_ev": {"mean": 5.467, "standard_error": 0.053, "cells": 4}, "mean_coordination": {"mean": 6.176, "standard_error": 0.106, "cells": 6}, "mean_bond_length_angstrom": {"mean": 2.079, "standard_error": 0.005, "cells": 6}, "formation_energy_ev_per_atom": {"mean": -3.673, "standard_error": 0.008, "cells": 6}, "reuss_lower_bound_on_youngs_modulus_gpa": 122.378, "neighbours": {"Al": {"O": {"number": 4.455, "median_distance_angstrom": 1.8}}, "Hf": {"O": {"number": 6.383, "median_distance_angstrom": 2.103}}, "O": {"Al": {"number": 0.246, "median_distance_angstrom": 1.8}, "Hf": {"number": 2.927, "median_distance_angstrom": 2.103}}}, "spectrum": {"note": "Near and below the gap it includes the defect states that so fast a quench leaves.", "photon_energy_ev": [4.5, 5.0, 5.5, 6.0, 6.5, 7.0, 7.5, 8.0, 8.5], "epsilon_2": [0.0, 0.0, 0.034, 0.351, 1.118, 2.433, 3.805, 4.776, 5.218]}, "notes_on_the_results": {"remarks": ["1 of the 6 melts showed Bragg peaks at first, and ended amorphous only when cooled again, faster.", "HSE06's highest filled and lowest empty levels at Γ, which may be a defect's, lie 5.45, 5.28, 5.29, 5.28 eV apart in the cells. It puts the six levels on each side of the gap 1.12 eV further apart, on average, than r²SCAN does.", "Tauc's line is fitted to the cells' mean r²SCAN spectrum of independent electrons, raised by that much, where α is 30,000 to 200,000 cm⁻¹. α first reaches 10,000 cm⁻¹ at 5.65 eV and 100,000 cm⁻¹ at 6.35 eV.", "The cells' own indices are 2.043, 2.097, 2.014, 2.042, and those cells' mean density is 8.861 g/cm³."]}, "run_times": ["melt and quench on the learned potential PET-MAD-S 1.6, 6 runs (98 to 103 atoms): 3,979 to 9,677 s each on 4 vCPUs (AMD EPYC, Intel Xeon).", "r²SCAN+rVV10 relaxation in VASP, 6 runs (98 to 103 atoms): 263 to 471 s each on 16 vCPUs (AMD EPYC, Intel Xeon).", "r²SCAN response to a field in VASP, 4 runs (100 to 103 atoms): 785 to 1,707 s each on 16 vCPUs (AMD EPYC, Intel Xeon).", "r²SCAN+rVV10 force constants in VASP, 4 runs (100 to 103 atoms): 533 to 1,133 s each on 16 vCPUs (AMD EPYC, Intel Xeon).", "r²SCAN+rVV10 elastic constants in VASP, 6 runs (98 to 103 atoms): 902 to 1,837 s each on 16 vCPUs (AMD EPYC, Intel Xeon).", "HSE06 levels in VASP, 4 runs (100 to 103 atoms): 156 to 307 s each on 16 vCPUs (AMD EPYC, Intel Xeon).", "r²SCAN optical spectrum in VASP, 4 runs (100 to 103 atoms): 487 to 559 s each on 16 vCPUs (AMD EPYC, Intel Xeon)."]}